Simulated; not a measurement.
{"material": "amorphous SiO₂/largely crystalline HfO₂ with an oxide layer of 75% U and 25% Al", "family": "dipole layers between amorphous silica and largely crystalline hafnia", "design": {"dopant": "U", "codopant": "Al", "share": 25}, "added_cations_1e14_per_cm2": {"Al": 1.81, "U": 5.44}, "method": "Learned potentials made this structure. NEP89 quenched the two films, and PET-MAD relaxed them, and then, with every mass set to 25 u, melted the middle of the stack at 5000 K, held it at 3200 K for 4.5 ps, cooled it to 1400 K in 9 ps and then to 100 K, and relaxed it. r²SCAN at 500 eV (PAW, Γ point, dipole correction) then relaxed it for up to 12 steps, towards 0.12 eV/Å. Atoms tagged 0 stayed where the potentials put them, and those tagged 2 moved as one body. The undoped stacks' and crystalline oxides' values were calculated beforehand in the DFT code, with the same PAW files. A threshold shift is the vacuum step of a blank, which is the same stack with a layer of HfO₂, less this stack's.", "check_against_measurements": "This method missed its check: for six elements, differences between mean shifts were 0.32 V off, where 0.25 was allowed and predicting no change gives 0.44. That supports a large change's direction, and not its size. The other quantities are unchecked. Measured with Al alone, in other stacks: +40 mV for each 10¹⁴/cm² (Suarez-Segovia et al., IEEE Electron Device Letters), and +0.12 V for 0.56 nm of its oxide (Zheng et al., IEEE Transactions on Electron Devices, 2022). No measured shift was compared for U.", "limits": "There is no silicon channel, gate metal or fixed charge, and the layer was put at the interface by hand. The potentials have no explicit long-range electrostatics. PET-MAD's energies favour large dipoles more than r²SCAN's do, so it probably exaggerates differences between layers. The slab's free faces can set its gap. The melt's height is fixed by an assumed volume for each oxide, which the added thickness mostly repeats.", "note": "This is one small glass. Its step scatters from glass to glass by 0.6 to 1.2 V, depending on the layer, so only the mean of many is a prediction. A state's shares are as the DFT code divides it among the atoms, and another division would give other shares.", "zero_of_the_shifts": "The blank only adds HfO₂ to HfO₂, which should shift nothing, yet its vacuum step lies 0.26 ± 0.05 V from that of the stack with no layer, for an unknown cause. So the zero of these shifts is unsure by about that much, and those from the blank were mostly more negative than the measured ones. This layer's mean shift is negative from the blank and positive from the stack with no layer, so the calculation doesn't show which way it moves a threshold.", "threshold_shift_of_all_cells_V": {"mean": -0.113, "standard_error": 0.063, "cells": 118, "mean_from_the_stack_with_no_layer": 0.161}, "r2SCAN": {"vacuum_step_hafnia_less_silica_eV": -1.128, "slab_gap_eV": 1.349, "highest_filled_state_shares": {"O": 0.94, "Si": 0.0, "Hf": 0.05, "U": 0.01, "Al": 0.0}, "lowest_empty_state_shares": {"O": 0.08, "Si": 0.0, "Hf": 0.0, "U": 0.92, "Al": 0.0}, "threshold_shift_V": 0.162, "largest_force_left_eV_per_angstrom": 0.083, "dopants": {"Al": {"effective_coordination_number": 4.43, "oxygen_bond_angstrom": 1.808, "share_of_its_oxygens_on_Si": 0.25, "share_of_its_oxygens_on_Hf": 0.38}, "U": {"effective_coordination_number": 5.04, "oxygen_bond_angstrom": 2.054, "share_of_its_oxygens_on_Si": 0.28, "share_of_its_oxygens_on_Hf": 0.48}}, "Si_O_Si_bridges": 42, "oxygens_on_one_Si": 13, "O_O_bonds": 0}, "HSE06_on_that_structure": {"vacuum_step_hafnia_less_silica_eV": -1.194, "slab_gap_eV": 2.709}, "structure_from_the_learned_potentials": {"cell_angstrom": [10.5, 10.5, 30.0], "elements": "O Si Si Si O O O Si O O O O O O O Si O O Si Si O O Si O O Si O O Si O Si O Si O Si O O O Si O O O O O Si Si O O O Si O O O O Si O O Si O O O O O Si O Si O Si Si Si O O O O Hf O O O Hf Hf O Hf O Hf Hf O O Hf O O O O Hf O O O O Hf Hf O O O Hf O O Hf O O O O Hf O Hf Hf O O Hf Hf Hf O O O O O O O O O Hf O O Hf Hf Hf Hf O O O O Hf O O O O O O O O U O O O O O O U U O O Al O O O Al U O O U O O U O O", "tags": "00010101100101010011101101110001011110000001000010010101011110101100010112121211111222221212111212222222112122211212121121221211112122121122211111111111111111111111111111111", "positions_angstrom": [[7.743, 0.365, 5.552], [9.655, 6.299, 8.171], [7.18, 1.645, 6.427], [9.486, 6.079, 11.267], [1.966, 5.513, 5.754], [2.031, 3.653, 12.942], [10.245, 7.582, 7.386], [2.025, 9.644, 10.303], [2.404, 0.704, 10.635], [6.762, 8.245, 5.358], [7.498, 1.3, 8.005], [0.507, 2.442, 11.075], [8.402, 5.485, 7.52], [5.81, 8.67, 11.136], [0.429, 5.288, 8.093], [6.201, 1.851, 13.266], [3.124, 0.401, 6.779], [3.268, 7.054, 7.517], [5.771, 9.641, 17.466], [5.047, 6.594, 13.527], [5.337, 3.37, 15.946], [9.973, 4.476, 5.801], [7.326, 4.709, 13.022], [8.139, 5.185, 14.336], [5.882, 6.712, 7.345], [9.948, 8.977, 12.067], [0.192, 5.003, 11.385], [7.394, 10.333, 10.05], [1.796, 0.036, 7.649], [5.55, 1.588, 6.228], [4.544, 6.226, 8.103], [0.497, 9.345, 10.834], [3.195, 3.532, 8.195], [9.315, 6.592, 9.719], [0.516, 3.636, 12.212], [6.878, 1.368, 14.669], [1.732, 9.254, 19.199], [1.057, 1.199, 8.543], [6.973, 10.341, 8.554], [4.412, 6.795, 5.218], [4.245, 4.676, 7.721], [9.366, 8.758, 5.367], [4.045, 2.17, 8.304], [4.25, 6.871, 12.181], [7.913, 9.271, 5.947], [8.308, 4.665, 6.123], [7.144, 5.593, 5.32], [2.264, 9.379, 8.694], [1.556, 7.132, 17.101], [2.872, 6.86, 5.939], [5.365, 10.351, 8.196], [4.653, 6.725, 9.641], [7.734, 9.245, 7.596], [3.152, 8.68, 10.911], [6.051, 6.814, 5.733], [2.438, 3.357, 9.651], [7.751, 3.126, 6.097], [6.923, 9.804, 11.485], [10.162, 8.997, 16.85], [9.175, 7.724, 14.939], [8.333, 9.28, 12.053], [1.903, 3.441, 7.183], [8.059, 5.433, 11.74], [0.908, 4.65, 6.66], [9.966, 7.355, 12.146], [4.479, 7.771, 10.887], [0.64, 10.018, 6.678], [0.274, 8.526, 6.186], [4.538, 0.976, 7.346], [1.594, 1.961, 9.96], [1.712, 7.989, 5.549], [7.319, 9.78, 16.524], [8.05, 7.396, 17.436], [2.276, 5.747, 22.96], [10.488, 2.196, 20.158], [10.249, 2.252, 22.754], [7.684, 1.159, 18.291], [2.277, 9.248, 22.963], [3.308, 2.078, 20.85], [4.73, 5.413, 20.733], [6.696, 9.161, 18.821], [0.026, 5.651, 20.665], [3.84, 7.295, 20.496], [3.743, 9.246, 24.36], [6.407, 0.503, 23.259], [7.522, 2.254, 22.961], [4.994, 5.752, 22.776], [6.407, 7.501, 23.259], [1.361, 5.683, 19.145], [5.038, 0.5, 24.733], [3.866, 6.92, 17.718], [7.853, 4.003, 24.777], [0.275, 9.444, 20.5], [10.027, 0.404, 19.192], [0.77, 3.868, 21.127], [7.52, 9.253, 22.964], [6.278, 7.684, 13.835], [3.742, 2.246, 24.361], [8.999, 2.251, 24.341], [10.292, 7.502, 24.708], [7.851, 0.504, 24.776], [10.248, 5.75, 22.754], [3.742, 5.746, 24.358], [4.994, 9.252, 22.777], [0.981, 0.696, 21.22], [3.335, 0.767, 18.049], [2.594, 7.496, 24.777], [3.616, 0.111, 21.038], [2.595, 3.996, 24.776], [5.038, 7.498, 24.734], [1.163, 0.496, 23.242], [6.208, 3.975, 21.091], [2.428, 7.42, 19.105], [1.163, 3.996, 23.239], [0.934, 3.326, 15.585], [2.594, 0.496, 24.782], [6.748, 2.301, 19.987], [8.999, 5.75, 24.341], [3.206, 7.939, 16.092], [3.452, 4.049, 21.208], [10.293, 3.998, 24.709], [6.257, 5.854, 16.208], [10.29, 0.501, 24.709], [5.038, 4.0, 24.735], [6.383, 7.658, 21.123], [4.995, 2.253, 22.778], [6.39, 0.477, 21.054], [4.674, 1.858, 19.403], [5.122, 9.424, 20.606], [5.281, 8.529, 16.343], [2.277, 2.245, 22.963], [7.501, 7.191, 19.504], [1.162, 7.497, 23.239], [8.998, 9.251, 24.341], [8.724, 9.817, 18.085], [7.522, 5.752, 22.962], [1.405, 8.273, 14.91], [9.105, 8.575, 19.702], [7.853, 7.501, 24.776], [6.407, 4.002, 23.26], [10.248, 9.251, 22.754], [8.524, 3.211, 16.086], [2.077, 1.952, 19.215], [5.276, 0.691, 17.067], [6.283, 0.54, 12.301], [10.424, 9.837, 13.345], [10.234, 0.991, 15.96], [3.02, 2.095, 16.522], [5.026, 5.005, 17.366], [7.08, 3.111, 12.72], [2.088, 1.041, 14.17], [5.783, 5.187, 13.29], [5.963, 5.943, 19.082], [8.756, 5.779, 19.979], [10.33, 5.546, 16.011], [1.333, 4.376, 17.302], [2.879, 2.795, 14.625], [8.638, 2.616, 20.385], [2.895, 4.752, 16.178], [9.528, 4.248, 14.976], [3.826, 4.436, 18.69], [2.62, 9.899, 16.561], [0.019, 3.527, 18.396], [0.099, 7.34, 16.065], [7.346, 7.678, 15.577], [4.392, 9.546, 18.599], [4.63, 2.244, 13.553], [6.927, 2.157, 16.571], [9.979, 3.513, 13.421], [3.987, 6.725, 14.724], [0.747, 10.163, 15.252], [6.52, 3.433, 18.206], [0.935, 7.472, 21.032]]}, "structure_after_r2SCAN": {"cell_angstrom": [10.5, 10.5, 30.0], "elements": "O Si Si Si O O O Si O O O O O O O Si O O Si Si O O Si O O Si O O Si O Si O Si O Si O O O Si O O O O O Si Si O O O Si O O O O Si O O Si O O O O O Si O Si O Si Si Si O O O O Hf O O O Hf Hf O Hf O Hf Hf O O Hf O O O O Hf O O O O Hf Hf O O O Hf O O Hf O O O O Hf O Hf Hf O O Hf Hf Hf O O O O O O O O O Hf O O Hf Hf Hf Hf O O O O Hf O O O O O O O O U O O O O O O U U O O Al O O O Al U O O U O O U O O", "tags": "00010101100101010011101101110001011110000001000010010101011110101100010112121211111222221212111212222222112122211212121121221211112122121122211111111111111111111111111111111", "positions_angstrom": [[7.743, 0.365, 5.552], [9.655, 6.299, 8.171], [7.18, 1.645, 6.427], [9.691, 5.782, 11.272], [1.966, 5.513, 5.754], [2.185, 3.149, 13.048], [10.245, 7.582, 7.386], [2.262, 9.579, 10.314], [2.551, 0.665, 10.579], [6.762, 8.245, 5.358], [7.498, 1.3, 8.005], [0.571, 2.221, 11.094], [8.402, 5.485, 7.52], [6.19, 8.306, 11.046], [0.429, 5.288, 8.093], [6.489, 1.376, 13.326], [3.124, 0.401, 6.779], [3.268, 7.054, 7.517], [6.163, 8.823, 17.526], [5.272, 6.219, 13.446], [5.792, 2.596, 16.005], [9.973, 4.476, 5.801], [7.475, 4.292, 12.936], [8.186, 4.733, 14.349], [5.882, 6.712, 7.345], [10.219, 8.667, 12.106], [0.422, 4.745, 11.502], [7.449, 10.294, 10.035], [1.796, 0.036, 7.649], [5.55, 1.588, 6.228], [4.544, 6.226, 8.103], [0.842, 9.118, 10.997], [3.195, 3.532, 8.195], [9.415, 6.412, 9.776], [0.698, 3.331, 12.286], [7.283, 0.823, 14.642], [2.12, 8.263, 19.266], [1.057, 1.199, 8.543], [6.973, 10.341, 8.554], [4.412, 6.795, 5.218], [4.245, 4.676, 7.721], [9.366, 8.758, 5.367], [4.045, 2.17, 8.304], [4.44, 6.827, 12.233], [7.913, 9.271, 5.947], [8.308, 4.665, 6.123], [7.144, 5.593, 5.32], [2.264, 9.379, 8.694], [1.892, 6.213, 17.103], [2.872, 6.86, 5.939], [5.365, 10.351, 8.196], [4.688, 6.586, 9.663], [7.734, 9.245, 7.596], [3.53, 8.736, 10.836], [6.051, 6.814, 5.733], [2.439, 3.325, 9.656], [7.751, 3.126, 6.097], [7.201, 9.522, 11.409], [10.57, 8.198, 16.94], [9.488, 7.037, 14.978], [8.676, 9.12, 11.88], [1.903, 3.441, 7.183], [8.307, 5.028, 11.742], [0.908, 4.65, 6.66], [10.128, 7.056, 12.17], [4.712, 7.65, 10.888], [0.64, 10.018, 6.678], [0.274, 8.526, 6.186], [4.538, 0.976, 7.346], [1.66, 1.89, 9.939], [1.712, 7.989, 5.549], [7.704, 8.926, 16.564], [8.463, 6.525, 17.408], [2.82, 4.776, 23.017], [10.997, 1.24, 20.241], [10.794, 1.281, 22.811], [8.087, 0.276, 18.358], [2.821, 8.277, 23.02], [3.795, 1.138, 20.936], [5.271, 4.484, 20.825], [7.094, 8.251, 18.852], [0.464, 4.671, 20.744], [4.325, 6.381, 20.548], [4.287, 8.275, 24.418], [6.951, -0.468, 23.316], [8.067, 1.283, 23.018], [5.539, 4.781, 22.834], [6.951, 6.53, 23.316], [1.743, 4.769, 19.16], [5.582, -0.471, 24.79], [4.221, 6.08, 17.748], [8.397, 3.032, 24.834], [0.69, 8.479, 20.577], [10.433, -0.527, 19.308], [1.302, 2.919, 21.162], [8.064, 8.282, 23.021], [6.584, 7.162, 13.875], [4.287, 1.275, 24.418], [9.544, 1.28, 24.398], [10.836, 6.531, 24.765], [8.396, -0.467, 24.833], [10.792, 4.78, 22.811], [4.286, 4.775, 24.416], [5.539, 8.281, 22.834], [1.48, -0.287, 21.27], [3.822, 0.044, 18.04], [3.139, 6.525, 24.834], [4.152, -0.805, 21.177], [3.139, 3.026, 24.834], [5.582, 6.527, 24.791], [1.707, -0.474, 23.299], [6.739, 3.052, 21.144], [2.86, 6.483, 19.24], [1.707, 3.025, 23.296], [1.264, 2.561, 15.675], [3.138, -0.475, 24.839], [7.256, 1.362, 20.077], [9.544, 4.779, 24.398], [3.528, 7.196, 16.175], [3.989, 3.12, 21.236], [10.837, 3.027, 24.766], [6.483, 5.166, 16.259], [10.834, -0.47, 24.766], [5.582, 3.029, 24.792], [6.892, 6.678, 21.152], [5.54, 1.282, 22.835], [6.919, -0.472, 21.094], [5.149, 0.98, 19.47], [5.594, 8.499, 20.665], [5.609, 7.743, 16.402], [2.822, 1.274, 23.02], [7.951, 6.245, 19.5], [1.706, 6.526, 23.296], [9.543, 8.28, 24.398], [9.116, 8.955, 18.176], [8.066, 4.781, 23.019], [1.704, 7.582, 14.997], [9.511, 7.65, 19.732], [8.397, 6.53, 24.833], [6.951, 3.031, 23.317], [10.792, 8.28, 22.811], [8.798, 2.653, 16.105], [2.547, 0.984, 19.3], [5.728, -0.114, 17.062], [6.473, 0.087, 12.36], [10.639, 9.309, 13.534], [10.4, 0.177, 16.19], [3.425, 1.37, 16.511], [5.332, 4.163, 17.385], [7.289, 2.678, 12.754], [2.337, 0.404, 14.25], [5.932, 4.816, 13.0], [6.38, 5.001, 19.087], [9.222, 4.862, 19.995], [10.561, 4.845, 16.013], [1.615, 3.698, 17.286], [3.143, 2.158, 14.646], [9.152, 1.741, 20.394], [3.255, 3.97, 16.084], [9.57, 3.766, 14.977], [4.113, 3.528, 18.642], [2.972, 9.167, 16.606], [0.514, 2.611, 18.395], [0.435, 6.609, 16.089], [7.658, 6.88, 15.6], [4.808, 8.781, 18.642], [4.917, 1.732, 13.618], [7.371, 1.367, 16.626], [10.135, 3.15, 13.465], [4.248, 6.148, 14.677], [1.051, 9.477, 15.4], [6.939, 2.529, 18.255], [1.397, 6.486, 21.078]]}, "run_times": ["melt and quench of 2 cells with the learned potential PET-MAD, 64 runs (173 atoms): 2,999 to 6,741 s each on 4 vCPUs (AMD EPYC, Intel Xeon).", "r²SCAN relaxation, 126 runs (173 atoms): 633 to 6,068 s each on 16 vCPUs (AMD EPYC, Intel Xeon).", "HSE06 single point, 4 runs (173 atoms): 687 to 966 s each on 16 vCPUs (AMD EPYC, Intel Xeon)."]}